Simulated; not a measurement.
{"formula": "Ta2RuPt", "space_group": "I4/mmm", "property": "electric field gradients and quadrupole couplings", "method": {"name": "r²SCAN", "program": "dft", "known_error": "These runs use's own PAW data, which differ from the ground state's."}, "notes": ["The gradients are for atoms at rest. Vzz is the tensor's principal value of largest size. A coupling is the size of eQVzz/h, for the isotope's tabulated quadrupole moment Q (Stone, IAEA, INDC(NDS)-0833, 2021).", "Spin–orbit coupling is left out, which can move the gradients at and beside Ta and Pt. In our tests it moved some heavy elements' by next to nothing, and Bi's in Bi₂Se₃ by over half.", "We haven't compared a gradient at Pt with measurement, so the known error doesn't cover it."], "caution": "Some of these results are doubtful; see the notes after them.", "structure": {"cell": {"a": 4.066, "c": 7.705}, "sites": [["Ta", "4d", 0, 0.5, 0.25], ["Ru", "2a", 0, 0, 0], ["Pt", "2b", 0, 0, 0.5]], "relaxed_in": "r²SCAN", "starting_structure": "a calculated one from the Alexandria database"}, "values": {"sites": {"Ta": {"Vzz_1e21_V_per_m2": 2.07, "asymmetry": 0.0, "isotope": "181Ta", "quadrupole_coupling_size_MHz": 159, "highest_NQR_line_MHz": 34.1}, "Ru": {"Vzz_1e21_V_per_m2": -0.67, "asymmetry": 0.0, "isotope": "101Ru", "quadrupole_coupling_size_MHz": 7.43, "highest_NQR_line_MHz": 2.23}, "Pt": {"Vzz_1e21_V_per_m2": 6.03, "asymmetry": 0.0, "Vzz_axis": "along c"}}}, "ground_state": {"method": "r²SCAN", "program": "dft", "energy_above_hull_meV_per_atom": 41, "magnetic_order": "none"}, "notes_on_the_results": {"notes": ["By Löwdin's projections in the DFT code, Pt's d orbitals hold 8.80 electrons, and dxy + dx²−y² − (dxz + dyz)/2 − dz² is 0.00, with z along the axis of Vzz. These counts move charge from anions to cations, so they compare only between sites with like neighbours, and to about 0.03 electron. A positive imbalance makes Vzz more positive, but uneven p orbitals, which aren't counted, often outweigh it.", "The gradient at Pt is what is left of large parts that cancel.", "At Ta and Ru, a coarser mesh of k-points may change the gradient by up to a quarter, or by 0.04 × 10²¹ V/m² where it is small."]}, "run_times": {"this_property": ["r²SCAN single point with electric field gradients (4 atoms, 16,000 k-points): 2.3 min on 4 vCPUs (Intel Xeon).", "r²SCAN single point with electric field gradients on a coarser k-mesh as a check (4 atoms, 6,400 k-points): 85 s on 4 vCPUs (Intel Xeon).", "r²SCAN single point (4 atoms, 3,456 k-points): 20 s on 4 vCPUs (AMD EPYC).", "Together these used 16 vCPU-minutes."]}}